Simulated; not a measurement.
{"formula": "Mg2Ga5Al", "space_group": "Pbam", "property": "Bader charges", "method": {"name": "r²SCAN, with Bader's analysis of the density", "program": "our DFT code", "known_error": "In our tests on over 100 crystals, our DFT code's and VASP's mean charges of an element differed by 0.01 e in the median, and by about 0.3 e at most, in perchlorates, where our DFT code's match a calculation with all the electrons."}, "notes": ["Sites are numbered by element in the order of the structure's list, and are given only where an element's atoms differ by 0.05 e or more.", "A Bader charge is not an oxidation state: in a salt it's usually smaller, and in an alloy it also counts how the atoms share the space.", "Our own script averages the atoms' charges, and gives any maximum of the density on a bond between two like atoms of a non-metal or metalloid to those atoms.", "Electrons between the atoms, as in an electride, count as an atom's unless the density has a maximum there."], "values": {"mean_charges_e": {"Mg": 1.58, "Ga": -0.69, "Al": 0.29}, "charges_of_unlike_sites_e": {"Ga1": -0.67, "Ga2": -0.75, "Ga3": -0.64}, "mean_basin_volumes_Å3": {"Mg": 6.2, "Ga": 22.4, "Al": 17.0}}, "structure": {"cell": {"a": 5.783, "b": 11.65, "c": 4.19}, "sites": [["Mg", "4g", 0.2311, 0.1314, 0], ["Ga", "2b", 0, 0, 0.5], ["Ga", "4g", 0.232, 0.3826, 0], ["Ga", "4h", -0.0062, 0.2559, 0.5], ["Al", "2d", 0, 0.5, 0.5]], "relaxed_in": "r²SCAN", "starting_structure": "a calculated one from the Alexandria database"}, "ground_state": {"method": "r²SCAN", "program": "our DFT code", "energy_above_hull_meV_per_atom": 84, "magnetic_order": "none"}, "run_times": {"this_property": ["Our DFT code, r²SCAN single point with Bader charges (16 atoms, 288 k-points): 10 s on 16 vCPUs (AMD EPYC)."]}}